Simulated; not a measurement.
{"formula": "Ni5Si", "space_group": "Cmmm", "property": "Raman spectrum", "method": {"name": "harmonic modes at Γ, from force constants by displacements in r²SCAN", "program": "The DFT code, with our own scripts for the modes and their symmetries", "known_error": "In our tests on 8 metals, half of 23 measured Raman lines were met within 2.1%, but three were 13 to 15% off."}, "notes": ["The lines' areas aren't calculated.", "Scattering by magnons is left out.", "The k-points can move a metal's low modes far: in our tests a denser mesh raised one by half in one metal, and made a large imaginary one real in another."], "caution": "Some of these results are doubtful; see the notes after them.", "values": {"lines_allowed_by_symmetry": 6, "strongest_line_cm-1": null, "strongest_line_percent_of_area": null, "strongest_line_efficiency_1e-9_per_cm_per_sr": null, "total_efficiency_1e-9_per_cm_per_sr": null, "lines": [{"frequency_cm-1": 184, "symmetry": "B1g", "kinetic_energy_and_motion": "Ni 100%"}, {"frequency_cm-1": 190, "symmetry": "B3g", "kinetic_energy_and_motion": "Ni 100%"}, {"frequency_cm-1": 216, "symmetry": "Ag", "kinetic_energy_and_motion": "Ni 100%"}, {"frequency_cm-1": 266, "symmetry": "B3g", "kinetic_energy_and_motion": "Ni 100%"}, {"frequency_cm-1": 268, "symmetry": "Ag", "kinetic_energy_and_motion": "Ni 100%"}, {"frequency_cm-1": 294, "symmetry": "B1g", "kinetic_energy_and_motion": "Ni 100%"}], "optical_modes_by_where_symmetry_allows_them": {"Raman": "2Ag + 2B1g + 2B3g", "infrared": "3B1u + 3B2u + 3B3u"}}, "structure": {"cell": {"a": 3.51, "b": 10.258, "c": 3.484}, "sites": [["Ni", "2a", 0, 0, 0], ["Ni", "4i", 0, 0.3347, 0], ["Ni", "4j", 0, 0.1631, 0.5], ["Si", "2c", 0.5, 0, 0.5]], "relaxed_in": "r²SCAN", "starting_structure": "a calculated one from the Alexandria database"}, "ground_state": {"method": "r²SCAN", "program": "dft", "energy_above_hull_meV_per_atom": 28, "magnetic_order": "ferromagnetic"}, "notes_on_the_results": {"notes": ["In r²SCAN the crystal has no gap, so any laser would be in resonance.", "A separate calculation of its harmonic spectrum, by frozen waves, found no imaginary mode at its own wavevectors.", "The remaining notes are on the crystal's structure and ground state.", "DFT often gives a metal weak moments that the real one lacks, so this one's may not be real."]}, "run_times": {"this_property": ["r²SCAN finite-difference Γ-point phonons with their ground state (6 atoms, 1,350 k-points, spin-polarised): 5.2 min on 16 vCPUs (AMD EPYC)."]}}